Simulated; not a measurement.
{"fragment": "CHC(O)CHCC", "formula": "C5H2O", "face": "RuAl(110)", "about": "Part of a network of reactions for the thermal atomic layer deposition of RuAl on itself. The slab was cut from the crystal at rev-vdW-DF2's lattice (a = 2.993 Å), and is 6.3 Å thick, with its lowest 50% of atoms held and Al and Ru outermost. In rev-vdW-DF2 its surface energy is 42% above that of the lowest face that was tried, (100), at chemical potentials midway between those of the film's equilibria with its two neighbouring solids. In rev-vdW-DF2's tests of this slab with Cl, CO and an adatom, a finer k-mesh than the energies' moved an energy of adsorption by up to 0.007 eV (0.4%), a wider cell (where the site was the same) by 0.01 eV (0.6%), and more held layers by 0.05 eV (2.7%), where the percentages are of those energies' mean size. The clean slab has no moment in rev-vdW-DF2, but r²SCAN+rVV10 has a magnetic state that is 1 meV an atom lower, which isn't used.", "method": "Plane-wave PAW DFT. rev-vdW-DF2 made the structures and vibrations, from starts that learned potentials proposed, and r²SCAN+rVV10, optB88-vdW and RPBE are single points on those structures. optB88-vdW is close kin to rev-vdW-DF2, so their agreement shows little, and RPBE has no dispersion, so it binds large fragments too weakly. A star marks what is adsorbed. Each fragment is alone in its cell on a clean face, where a film that grows is crowded and rough. Energies are electronic, with no zero-point energy unless they say so. The slab is Al32Ru32, with its lowest 32 atoms held, in a cell of 1.01 nm² by 22.5 Å, with a dipole correction. Its k-mesh is 2×2 shifted for structures and 3×3 for energies, which are extrapolated from a Gaussian smearing of 0.2 eV. Each energy had a search for lower electronic states. rev-vdW-DF2's also tested for a magnet, and the other methods have spin only where it found one. Free molecules and solids were relaxed in rev-vdW-DF2 too, in cells and meshes of their own, and each method has one cutoff for them and the slab. Atoms count as bonded within 1.22 times the sum of their covalent radii plus 0.1 Å, and hollows of different stacking aren't told apart. Wavenumbers are with the slab held still, so by the reduced mass the stretch of a bond to one of its atoms is too low, by up to about half where that atom is much the lighter.", "search": "The learned potential PET-MAD relaxed 112 starts, which were made by docking it at random sites. It then tried 96 changes to the lowest. Another learned potential relaxed 144 more starts. DFT relaxed 2 of the proposed structures.", "known_errors": ["Against 9 binding energies of H, O and small molecules on Ru, Rh and Ir, derived from measurements, the mean absolute error was 0.33 eV (29% of the mean size) in rev-vdW-DF2, 0.49 (43%) in r²SCAN+rVV10, 0.33 (29%) in optB88-vdW and 0.29 (25%) in RPBE. In rev-vdW-DF2, all of them were too strong. RPBE's error is mostly that of NH₃ and two alkanes, which it binds too weakly or not at all. In rev-vdW-DF2, 7 differences between them of over 0.2 eV (0.61 on average) were 25% off, and 100% had the right sign. So rev-vdW-DF2 missed our pass mark (0.2 eV and 25%, with differences under 50% off and 85% right in sign). Trends between faces are barely tested. No measured case had a halogen, a precursor or a large ligand, or was on Mo or a compound.", "A random 75 early fragments were searched again, about three times as hard and from another seed. In rev-vdW-DF2 that found a state over 0.1 eV lower (3% of a mean formation energy) in 6 of them, by at most 0.8 eV. The larger ones among them had had about 50 to 65 starts on PET-MAD, where later ones have 112."], "first_starts_that_became_something_else_on_PET-MAD": {"cyclo[C(C)CHC(O)CH]*": 2, "CCCHCHCO*": 2, "cyclo[C(O)CH(CC)CH]*": 1, "CHCCHCC* + O*": 1}, "formation_energy_eV": {"reaction": "5 CH4(g) + H2O(g) → CHC(O)CHCC* + 10 H2(g)", "rev-vdW-DF2": 6.0, "r²SCAN+rVV10": 6.46, "optB88-vdW": 6.1, "RPBE": 8.1, "range": "2.10 eV, 32% of their mean size (0.46 eV without RPBE)", "signs": "agree"}, "in_rev-vdW-DF2": {"bonded": "C to 1 Al and 2 Ru (×2); C to 1 Al and 1 Ru (×2); C to 1 Ru; O to 1 Al and 1 Ru", "bonds_to_the_slab_Å": {"C1–Ru(s)": [1.97, 2.09], "C1–Al(s)": [2.15], "C2–Ru(s)": [2.15], "C2–Al(s)": [2.24], "C3–Ru(s)": [2.37], "C5–Ru(s)": [2.18], "C5–Al(s)": [2.5], "C6–Ru(s)": [2.13, 2.14], "C6–Al(s)": [2.24], "O8–Al(s)": [1.85], "O8–Ru(s)": [2.27]}, "own_bonds_Å": {"C1–C2": 1.35, "C2–C3": 1.46, "C3–H4": 1.09, "C3–C5": 1.44, "C5–C6": 1.45, "C6–H7": 1.1, "C5–O8": 1.39}, "bader_charge_e": -2.41, "bader_charges_e": {"C1": -0.64, "C2": -0.44, "C3": -0.09, "H4": 0.08, "C5": 0.41, "C6": -0.58, "H7": 0.07, "O8": -1.23}, "work_function_eV": {"clean": 4.91, "with_it": 4.74}, "d_band_centre_of_the_bonded_atoms_when_clean_eV": -0.83, "largest_move_of_a_slab_atom_Å": 0.27, "wavenumbers_cm-1": "212 238 285 317 373 393 423 461 488 496 529 563 642 665 762 828 959 1026 1150 1191 1347 1449 2996 3049", "poses_and_their_eV_above_it_on_the_structures_mesh": [["C to 1 Al and 2 Ru (×2); C to 1 Al and 1 Ru (×2); C to 1 Ru; O to 1 Al and 1 Ru", 0.0], ["C to 2 Al and 1 Ru; C to 1 Al and 1 Ru (×2); C to 1 Ru; C to 2 Ru; O to 1 Al", 0.3]], "structure_Å": "C1 0.00 0.00 1.32; C2 -0.02 -1.32 1.60; C3 0.94 -2.34 2.01; H4 1.77 -2.04 2.66; C5 0.67 -3.74 1.80; C6 1.61 -4.82 1.58; H7 2.29 -5.19 2.36; O8 -0.62 -4.14 1.49; Al(s) 1.30 -0.86 -0.15; Ru(s) 0.28 1.54 0.13; Ru(s) -1.47 -0.83 0.09; Ru(s) 1.99 -3.31 0.12; Al(s) -0.87 -3.22 -0.09; Al(s) 2.85 -5.79 -0.03; Ru(s) 0.29 -5.73 0.16"}, "run_times": ["a search for a fragment's poses with the learned potential PET-MAD (72 atoms): 468 s on 16 vCPUs (Intel Xeon).", "relaxations with a learned potential, and not DFT (72 atoms): 13 s on one shared H100.", "rev-vdW-DF2 relaxation of a slab, 3 runs (64 to 72 atoms): 22 to 91 s each on 16 vCPUs (AMD EPYC).", "rev-vdW-DF2 single point on a slab, with a search for lower electronic states, 3 runs (64 to 72 atoms): 40 to 566 s each on 16 vCPUs (AMD EPYC, Intel Xeon).", "r²SCAN+rVV10 single point on a slab, with a search for lower electronic states, 2 runs (64 to 72 atoms): 60 to 146 s each on 16 vCPUs (AMD EPYC, Intel Xeon).", "optB88-vdW single point on a slab, with a search for lower electronic states, 2 runs (64 to 72 atoms): 61 to 62 s each on 16 vCPUs (Intel Xeon).", "RPBE single point on a slab, with a search for lower electronic states, 2 runs (64 to 72 atoms): 22 to 47 s each on 16 vCPUs (Intel Xeon).", "rev-vdW-DF2 force constants of an adsorbate by finite differences in the DFT code, 2 runs (72 atoms): 242 to 366 s each on 16 vCPUs (AMD EPYC, Intel Xeon)."]}